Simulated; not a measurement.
{"material": "amorphous As₃₈Te₆₂", "family": "selector and phase-change alloys", "design": {"base": "Te", "second": "As", "second_percent": 38, "third": null, "third_percent": 0, "fourth": null, "fourth_percent": 0}, "nominal_atomic_percent": {"As": 38.0, "Te": 62.0}, "method": "A learned potential (a NEP) cooled 6 melts of about 100 atoms (starting temperature 1200 K) at 0.7 K/ps, under 0.3 GPa, and another, PET-MAD, annealed them. r²SCAN+rVV10 then relaxed each glass's atoms and volume at 0 K. The melts were cooled under a load, which was chosen to bring six trial glasses near their measured densities. So fast a quench leaves more disorder than a real glass has, and the composition may really crystallise or unmix. VASP then calculated the cells in r²SCAN+rVV10 at one k-point, without spin. A cell counts as relaxed if no force is over 0.15 eV/Å. A learned potential proposes how the ions follow a strain or a field, and directions in which it slides are pinned. That can leave one cell's modulus a fifth too high. The moduli are Voigt's averages, an upper bound. Neighbours are counted within 0.4 Å of the sum of their covalent radii but not across four-membered rings, and their means are over the atoms. The mean bond length averages each kind of bond's median. The formation energy is from the elements' crystals and molecules, whose runs had their own cutoff and k-meshes, with no correction. The electrons' responses are plain r²SCAN's. The spectrum is of independent electrons on a finer mesh, with the empty bands raised by HSE06's shift. Tauc's line is fitted where α is 100,000 to 400,000 per cm. The index is at 1550 nm, from that spectrum alone. The index leaves out the defects' absorption, below the Tauc gap or under 0.25 eV in r²SCAN. A nearly gapless cell's index can be a fifth from the others'.", "check_against_measurements": {"summary": "Against measurements on chalcogenide films and glasses, this method's mean error, and its root-mean-square error in a change, were: density 3% low and 4% (32 cases, and 1 with no value); Young's modulus 14% low and 20% (32 cases); index 7% high and 11% (18 cases); dielectric constant κ 4% high and 24% (8 cases, and 2 with no value); Tauc gap 22% low and 29% (27 cases). Over amorphous materials of all sorts, they were 1% high and 2% for 50 bond lengths, and 1% high and 13% for 53 coordination numbers. Between like materials the Tauc gap did no better than predicting no change. There were too few cases to judge dielectric constant κ. No formation energy or thermal conductivity was compared.", "properties": {"density": {"bar": "met", "least_change_taken_as_resolved": "10%"}, "Young's modulus": {"bar": "missed, with an error in a change of 20%, against a bar of 13% and 44% for predicting no change", "least_change_taken_as_resolved": "22%"}, "refractive index": {"bar": "missed, with an error in a change of 11%, against a bar of 3.5% and 22% for predicting no change", "least_change_taken_as_resolved": "13%"}, "mean bond length": {"bar": "missed, with an error in a change of 2.7% among films, against a bar of 2% and 22% for predicting no change", "least_change_taken_as_resolved": "4%"}, "mean coordination number": {"bar": "missed, with an error in a change of 13% (15% among films), against a bar of 10% and 69% for predicting no change", "least_change_taken_as_resolved": "17%"}}, "failed": {"Tauc gap, between like materials": "an error in a change of 29%, against a bar of 9% and 24% for predicting no change"}}, "remarks": ["Tauc's line is fitted to the cells' mean r²SCAN spectrum of independent electrons, raised by that much, where α is 100,000 to 400,000 cm⁻¹."], "caution": "Some of these results are doubtful; see the notes after them.", "density_g_per_cm3": {"mean": 5.448, "standard_error": 0.025, "cells": 6}, "youngs_modulus_gpa": {"mean": 19.862, "standard_error": 1.452, "cells": 5}, "refractive_index": {"mean": 4.646, "standard_error": 0.122, "cells": 4}, "tauc_gap_ev": {"mean": 0.595, "standard_error": 0.057, "cells": 4}, "mean_coordination": {"mean": 2.503, "standard_error": 0.011, "cells": 6}, "mean_bond_length_angstrom": {"mean": 2.685, "standard_error": 0.002, "cells": 6}, "formation_energy_ev_per_atom": {"mean": 0.121, "standard_error": 0.002, "cells": 6}, "reuss_lower_bound_on_youngs_modulus_gpa": 17.669, "neighbours": {"As": {"As": {"number": 1.368, "median_distance_angstrom": 2.494}, "Te": {"number": 1.649, "median_distance_angstrom": 2.655}}, "Te": {"As": {"number": 1.011, "median_distance_angstrom": 2.655}, "Te": {"number": 1.177, "median_distance_angstrom": 2.872}}}, "spectrum": {"note": "Near and below the gap it includes the defect states that so fast a quench leaves.", "photon_energy_ev": [0.1, 0.6, 1.1, 1.6, 2.1, 2.6, 3.1, 3.6], "epsilon_2": [0.0, 5.551, 8.25, 14.691, 18.4, 18.015, 16.245, 13.784]}, "notes_on_the_results": {"remarks": ["Cell 1 gave no response to a field. The electrons didn't reach self-consistency.", "Cell 2 gave no response to a field. Its gap in r²SCAN is under 0.25 eV, which is too narrow for a finite field.", "Cell 3 gave no response to a field. Its gap in r²SCAN is under 0.25 eV, which is too narrow for a finite field.", "Cell 5 gave no elastic constants. They came out unstable, which this method's noise can cause.", "Cell 4's response to a field is kept, but is doubtful. Its gap in r²SCAN is under 0.25 eV on the spectrum's finer mesh, and defect levels often inflate such a cell's ε∞, which here is 20.8.", "HSE06's highest filled and lowest empty levels at Γ, which may be a defect's, lie 0.76, 0.38, 0.29, 0.75 eV apart in the cells. It puts the six levels on each side of the gap 0.30 eV further apart, on average, than r²SCAN does.", "The cells' own indices are 4.614, 4.538, 4.437, 4.984, and those cells' mean density is 5.434 g/cm³.", "These cells' mean spectrum absorbs at the index's wavelength (α is about 50,000 cm⁻¹), so that figure is the real part."]}, "run_times": ["melt and quench on a learned NEP in LAMMPS, and an anneal on PET-MAD-S 1.6, 6 runs (100 atoms): 661 to 694 s each on 4 vCPUs (Intel Xeon).", "r²SCAN+rVV10 relaxation in VASP, 6 runs (100 atoms): 1,361 to 3,893 s each on 16 vCPUs (AMD EPYC, Intel Xeon).", "r²SCAN response to a field in VASP, with no result, 3 runs: 74 to 11,698 s each on 16 vCPUs (AMD EPYC, Intel Xeon).", "r²SCAN+rVV10 elastic constants in VASP, 5 runs (100 atoms): 885 to 1,759 s each on 16 vCPUs (AMD EPYC, Intel Xeon).", "HSE06 levels in VASP, 4 runs (100 atoms): 166 to 218 s each on 16 vCPUs (AMD EPYC, Intel Xeon).", "r²SCAN optical spectrum in VASP, 4 runs (100 atoms): 454 to 770 s each on 16 vCPUs (AMD EPYC, Intel Xeon).", "r²SCAN response to a field in VASP (100 atoms): 4,626 s on 16 vCPUs (AMD EPYC).", "r²SCAN+rVV10 force constants in VASP (100 atoms): 753 s on 16 vCPUs (Intel Xeon).", "r²SCAN+rVV10 elastic constants in VASP, with no result: 1,554 s on 16 vCPUs (Intel Xeon)."]}